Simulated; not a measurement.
{"formula": "KPuCl6", "space_group": "C2/m", "property": "altermagnetism and spin splitting", "method": {"name": "r²SCAN+rVV10", "program": "dft", "known_error": "Its classing of a given order agreed with a second analysis for all 137 antiferromagnets in our tests, so it is as sure as the calculated order and structure."}, "notes": ["The values leave out spin–orbit coupling.", "These values belong to the calculated collinear order, which may well not be the real one, and another order would have others.", "The remaining notes are on the crystal's structure and ground state.", "A partly filled 5f shell has several states in r²SCAN, and a calculation can end in one that is up to 0.1 eV per atom above the lowest, with another gap and another ranking of the magnetic orders.", "The moments on plutonium are the spins alone, without the orbital moment, which opposes the spin and is usually as large or larger. The real moments on plutonium, and their order, may be quite different, or they may vanish.", "r²SCAN puts the filled 5f levels of plutonium too high and the empty ones too low, so the real gap may be much wider than r²SCAN's, as it was by 1.5 to 2 eV in our tests of three dioxides.", "r²SCAN+rVV10 can choose the wrong magnetic order, or give one to a crystal that really has none."], "caution": "The crystal's structure or ground state is in some doubt; see the notes after the results.", "values": {"is_altermagnet": false, "largest_spin_moment_within_a_sphere_μB": 3.16}, "structure": {"cell": {"a": 7.865, "b": 9.978, "c": 6.195, "beta": 104.13}, "sites": [["K", "2a", 0, 0, 0], ["Pu", "2d", 0, 0.5, 0.5], ["Cl", "4i", 0.214, 0, 0.6104], ["Cl", "8j", 0.1216, 0.3245, 0.7852]], "relaxed_in": "r²SCAN+rVV10", "starting_structure": "a calculated one from the Alexandria database"}, "ground_state": {"method": "r²SCAN+rVV10", "program": "dft", "energy_above_hull_meV_per_atom": null, "magnetic_order": "antiferromagnetic"}, "notes_on_the_results": {"notes": ["In the calculated order, spins are parallel out to 6.20 Å, and opposed in all of the Pu–Pu pairs at 6.35 Å and in none at 7.86 Å. The real crystal's pattern can be another.", "It isn't an altermagnet, since a translation takes one spin's atoms to the other's, which makes the two spins' bands the same at every k-point. None of the orders that were searched is one.", "The remaining notes are on the crystal's structure and ground state.", "The crystal's relaxation moved far from the starting structure.", "The crystal's strongest bonds, judged by their lengths, formed layers before its relaxation, and now form a three-dimensional network.", "The gap can differ in other magnetic orders that lie close in energy.", "The f electrons can settle in several states here, and a plain start needn't reach the lowest. So after a first relaxation and search of the magnetic orders, the DFT code searched for it, on coarse settings and with no symmetry imposed. The r²SCAN+rVV10 structure and order were then found again, starting from that search's orbitals. A lower state may still exist, as in a larger cell. Each search of the orbitals was also tried with a negligible U, of 10⁻⁶ eV, which can change where it ends. The crystal isn't compared with competing phases, since their orbitals weren't searched in that way. The ground state wasn't run with spin–orbit coupling."]}}